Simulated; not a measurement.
{"fragment": "Cl", "formula": "Cl", "face": "NiSi₂(111)", "about": "Part of a network of reactions for the thermal atomic layer deposition of NiSi2 on itself. The slab was cut from the crystal at rev-vdW-DF2's lattice (a = 5.437 Å), and is 10.9 Å thick, with its lowest 50% of atoms held and Si outermost. In rev-vdW-DF2 it had the lowest surface energy of 18 endings of 9 low-index faces that aren't polar, each in its smallest cell, at chemical potentials midway between those of the film's equilibria with its two neighbouring solids. In rev-vdW-DF2's tests of this slab with Cl, CO and an adatom, a finer k-mesh than the energies' moved an energy of adsorption by up to 0.02 eV (2.5%), a wider cell (where the site was the same) by 0.009 eV (1.1%), and more held layers by 0.01 eV (1.2%), where the percentages are of those energies' mean size.", "method": "Plane-wave PAW DFT. rev-vdW-DF2 made the structures and vibrations, from starts that learned potentials proposed, and r²SCAN+rVV10, optB88-vdW and RPBE are single points on those structures. optB88-vdW is close kin to rev-vdW-DF2, so their agreement shows little, and RPBE has no dispersion, so it binds large fragments too weakly. A star marks what is adsorbed. Each fragment is alone in its cell on a clean face, where a film that grows is crowded and rough. Energies are electronic, with no zero-point energy unless they say so. The slab is Ni36Si72, with its lowest 54 atoms held, in a cell of 1.15 nm² by 25 Å, with a dipole correction. Its k-mesh is 2×2 shifted for structures and 3×3 shifted for energies, which are extrapolated from a Gaussian smearing of 0.2 eV. Each energy had a search for lower electronic states. rev-vdW-DF2's also tested for a magnet, and the other methods have spin only where it found one. Free molecules and solids were relaxed in rev-vdW-DF2 too, in cells and meshes of their own, and each method has one cutoff for them and the slab. Atoms count as bonded within 1.22 times the sum of their covalent radii plus 0.1 Å, and hollows of different stacking aren't told apart. Wavenumbers are with the slab held still, so by the reduced mass the stretch of a bond to one of its atoms is too low, by up to about half where that atom is much the lighter.", "search": "The learned potential PET-MAD relaxed 32 starts, which were made by docking it at random sites. Another learned potential relaxed 48 more starts. DFT relaxed 1 of the proposed structures.", "known_errors": ["Against 9 binding energies of H, O and small molecules on Ru, Rh and Ir, derived from measurements, the mean absolute error was 0.33 eV (29% of the mean size) in rev-vdW-DF2, 0.49 (43%) in r²SCAN+rVV10, 0.33 (29%) in optB88-vdW and 0.29 (25%) in RPBE. In rev-vdW-DF2, all of them were too strong. RPBE's error is mostly that of NH₃ and two alkanes, which it binds too weakly or not at all. In rev-vdW-DF2, 7 differences between them of over 0.2 eV (0.61 on average) were 25% off, and 100% had the right sign. So rev-vdW-DF2 missed our pass mark (0.2 eV and 25%, with differences under 50% off and 85% right in sign). Trends between faces are barely tested. No measured case had a halogen, a precursor or a large ligand, or was on Mo or a compound.", "A random 75 early fragments were searched again, about three times as hard and from another seed. In rev-vdW-DF2 that found a state over 0.1 eV lower (3% of a mean formation energy) in 6 of them, by at most 0.8 eV. The larger ones among them had had about 50 to 65 starts on PET-MAD, where later ones have 112."], "adsorption_energy_eV": {"reaction": "Cl(g) → Cl*", "unpaired_electrons_in_the_gas": 1, "rev-vdW-DF2": -3.57, "r²SCAN+rVV10": -3.67, "optB88-vdW": -3.57, "RPBE": -3.21, "range": "0.46 eV, 13% of their mean size (0.10 eV without RPBE)", "signs": "agree"}, "formation_energy_eV": {"reaction": "HCl(g) → Cl* + 0.5 H2(g)", "rev-vdW-DF2": -1.3, "r²SCAN+rVV10": -1.4, "optB88-vdW": -1.36, "RPBE": -1.01, "range": "0.39 eV, 31% of their mean size (0.10 eV without RPBE)", "signs": "agree"}, "desorption": {"about": "Whole, by detailed balance with an ideal gas, assuming that every collision sticks with no barrier, on 15 sites a nm². It may react sooner. The adsorbate's atoms vibrate harmonically on a rigid slab, with imaginary modes and those under 50 cm⁻¹ raised to that, which understates the entropy of what is loosely bound.", "°C": [200, 300, 400], "rev-vdW-DF2_zero_point_change_on_adsorbing_eV": 0.03, "free_energy_of_adsorption_at_10_Pa_eV": {"rev-vdW-DF2": [-2.6, -2.4, -2.2], "r²SCAN+rVV10": [-2.7, -2.5, -2.3], "optB88-vdW": [-2.59, -2.39, -2.19], "RPBE": [-2.24, -2.04, -1.84]}, "log10_rate_constant_per_s": {"rev-vdW-DF2": [-23.5, -17.0, -12.4], "r²SCAN+rVV10": [-24.6, -17.9, -13.1], "optB88-vdW": [-23.5, -16.9, -12.4], "RPBE": [-19.7, -13.8, -9.7], "range": [4.9, 4.1, 3.4], "range_without_RPBE": [1.1, 1.0, 0.7]}}, "in_rev-vdW-DF2": {"bonded": "Cl to 1 Si", "bonds_to_the_slab_Å": {"Cl1–Si(s)": [2.1]}, "bader_charge_e": -0.72, "work_function_eV": {"clean": 4.74, "with_it": 4.95}, "largest_move_of_a_slab_atom_Å": 0.04, "wavenumbers_cm-1": "69 70 313", "structure_Å": "Cl1 0.00 0.00 2.14; Si(s) 0.00 0.00 0.04"}, "run_times": ["a search for a fragment's poses with the learned potential PET-MAD (109 atoms): 105 s on 16 vCPUs (AMD EPYC).", "relaxations with a learned potential, and not DFT (109 atoms): 2 s on one shared H100.", "rev-vdW-DF2 relaxation of a slab, 2 runs (108 to 109 atoms): 33 to 69 s each on 16 vCPUs (AMD EPYC).", "rev-vdW-DF2 single point on a slab, with a search for lower electronic states, 3 runs (108 to 109 atoms): 17 to 473 s each on 16 vCPUs (AMD EPYC).", "r²SCAN+rVV10 single point on a slab, with a search for lower electronic states, 2 runs (108 to 109 atoms): 141 to 251 s each on 16 vCPUs (AMD EPYC).", "optB88-vdW single point on a slab, with a search for lower electronic states, 2 runs (108 to 109 atoms): 29 to 83 s each on 16 vCPUs (AMD EPYC).", "RPBE single point on a slab, with a search for lower electronic states, 2 runs (108 to 109 atoms): 36 to 61 s each on 16 vCPUs (AMD EPYC).", "rev-vdW-DF2 force constants of an adsorbate by finite differences in the DFT code (109 atoms): 160 s on 16 vCPUs (AMD EPYC)."]}